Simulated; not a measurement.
{"formula": "Cs2CeSe2Cl2", "space_group": "I4/mmm", "property": "band gap", "method": {"name": "HSE06, without phonons or spin–orbit coupling, but for the values that name the coupling", "program": "dft", "known_error": "In our three tests on gaps that end in an empty f level, HSE06 without spin–orbit coupling lay 0 to 1.1 eV above the measured optical gap."}, "notes": ["The change that spin–orbit coupling makes to the gap is from HSE06 made self-consistent with it.", "Coordinates of k are in the reciprocal axes of the conventional cell."], "values": {"band_gap_eV": 0.99, "gap_type": "direct", "valence_top_at": "zone-boundary point k = (0.5, 0.5, 0)", "conduction_bottom_at": "zone-boundary point k = (0.5, 0.5, 0)", "least_direct_gap_eV": 0.99, "band_gap_with_spin_orbit_eV": 0.77, "least_direct_gap_with_spin_orbit_eV": 0.77}, "structure": {"cell": {"a": 5.538, "c": 17.344}, "sites": [["Cs", "4e", 0, 0, 0.3573], ["Ce", "2a", 0, 0, 0], ["Se", "4c", 0, 0.5, 0], ["Cl", "4e", 0, 0, 0.1586]], "relaxed_in": "r²SCAN+rVV10", "starting_structure": "a calculated one from the Alexandria database"}, "ground_state": {"method": "r²SCAN+rVV10", "program": "dft", "energy_above_hull_meV_per_atom": 97, "band_gap_eV": 0.38, "magnetic_order": "none"}, "run_times": {"this_property": ["HSE06 single point with band energies, 2 runs (7 atoms): 44 s (32 k-points, bands at 2 k-points) and 66 s (75 k-points, bands at 4 k-points) on 16 vCPUs.", "HSE06 single point, 2 runs (7 atoms): 24 s (32 k-points) and 46 s (75 k-points) on 16 vCPUs (Intel Xeon).", "r²SCAN+SOC single point with band energies (7 atoms, 75 k-points, with a search for the band edges over many further k-points): 8 s on 16 vCPUs (Intel Xeon).", "HSE06+SOC single point with band energies, 2 runs (7 atoms, 75 k-points): 21 min (bands at 1 k-point) and 61 min (bands at 4 k-points) on 16 vCPUs (Intel Xeon).", "r²SCAN single point, 2 runs (7 atoms): 5 s (147 k-points) and 10 s (32 k-points) on 4 vCPUs.", "r²SCAN single point with band energies, 2 runs (7 atoms, 100 k-points): 11 s (bands at 59 k-points) and 21 s (bands at 16 k-points) on 4 vCPUs.", "Together these used 23 vCPU-hours."]}}